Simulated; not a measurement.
{"formula": "Pt3In7", "space_group": "Im-3m", "property": "Raman spectrum", "method": {"name": "harmonic modes at Γ, from force constants by perturbation theory in r²SCAN", "program": "The DFT code, with our own scripts for the modes and their symmetries", "known_error": "In our tests on 8 metals, half of 23 measured Raman lines were met within 2.1%, but three were 13 to 15% off."}, "notes": ["The lines' areas aren't calculated.", "The k-points can move a metal's low modes far: in our tests a denser mesh raised one by half in one metal, and made a large imaginary one real in another.", "The values leave out spin–orbit coupling."], "caution": "Some of these results are doubtful; see the notes after them.", "structure": {"cell": {"a": 9.506}, "sites": [["Pt", "12e", 0.3455, 0, 0], ["In", "12d", 0.25, 0, 0.5], ["In", "16f", 0.1626, 0.1626, 0.1626]], "relaxed_in": "r²SCAN", "starting_structure": "a measured one from the Crystallography Open Database"}, "values": {"lines_allowed_by_symmetry": 9, "strongest_line_cm-1": null, "strongest_line_percent_of_area": null, "strongest_line_efficiency_1e-9_per_cm_per_sr": null, "total_efficiency_1e-9_per_cm_per_sr": null, "lines": [{"frequency_cm-1": 84, "symmetry": "T2g", "kinetic_energy_and_motion": "In 67%, Pt 33%"}, {"frequency_cm-1": 87, "symmetry": "Eg", "kinetic_energy_and_motion": "Pt 62%, In 38%"}, {"frequency_cm-1": 97, "symmetry": "T2g", "kinetic_energy_and_motion": "In 60%, Pt 40%"}, {"frequency_cm-1": 122, "symmetry": "T2g", "kinetic_energy_and_motion": "In 80%, Pt 20%"}, {"frequency_cm-1": 126, "symmetry": "A1g", "kinetic_energy_and_motion": "Pt 95%"}, {"frequency_cm-1": 149, "symmetry": "T2g", "kinetic_energy_and_motion": "In 93%"}, {"frequency_cm-1": 162, "symmetry": "Eg", "kinetic_energy_and_motion": "In 83%, Pt 17%"}, {"frequency_cm-1": 175, "symmetry": "A1g", "kinetic_energy_and_motion": "In 95%"}, {"frequency_cm-1": 185, "symmetry": "Eg", "kinetic_energy_and_motion": "In 79%, Pt 21%"}], "optical_modes_by_where_symmetry_allows_them": {"Raman": "2A1g + 3Eg + 4T2g", "infrared": "5T1u", "neither Raman nor infrared": "A2g + A2u + Eu + 3T1g + 3T2u"}}, "ground_state": {"method": "r²SCAN", "program": "dft", "energy_above_hull_meV_per_atom": 14, "magnetic_order": "none"}, "notes_on_the_results": {"notes": ["In r²SCAN the crystal has no gap, so any laser would be in resonance.", "A separate calculation of its harmonic spectrum, by frozen waves, found no imaginary mode at its own wavevectors."]}, "run_times": {"this_property": ["r²SCAN DFPT Γ-point phonons with their ground state (20 atoms, 6×6×6 k-mesh): 27 min on 16 vCPUs (AMD EPYC)."]}}